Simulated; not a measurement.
{"formula": "Yb2SbI", "space_group": "R-3m", "property": "band gap", "method": {"name": "HSE06, without phonons or spin–orbit coupling, but for the values that name the coupling", "program": "dft", "known_error": "In our tests on two compounds of divalent ytterbium, HSE06's gap without spin–orbit coupling was 0.3 and 0.85 eV narrower than the measured one."}, "notes": ["The change that spin–orbit coupling makes to the gap is from HSE06 made self-consistent with it.", "HSE06 puts ytterbium's filled 4f levels too high, so a gap that starts from them is too narrow, and far too narrow with the coupling.", "Coordinates of k are in the reciprocal axes of the conventional cell.", "The remaining notes are on the crystal's structure and ground state.", "r²SCAN binds trivalent Yb too weakly, by about 0.6 eV for each Yb atom beyond its usual error, and divalent YbCl₂ by 0.4, in our tests against measurement."], "caution": "The crystal's structure or ground state is in some doubt; see the notes after the results.", "values": {"band_gap_eV": 0.86, "gap_type": "indirect", "valence_top_at": "Γ", "conduction_bottom_at": "zone-boundary point k = (0, 0.5, 1)", "least_direct_gap_eV": 1.32, "least_direct_gap_at": "zone-boundary point k = (0, 0.5, 1)", "band_gap_with_spin_orbit_eV": 0.63, "least_direct_gap_with_spin_orbit_eV": 0.91}, "structure": {"cell": {"a": 4.503, "c": 21.666}, "sites": [["Yb", "6c", 0, 0, 0.2605], ["Sb", "3a", 0, 0, 0], ["I", "3b", 0, 0, 0.5]], "relaxed_in": "r²SCAN+rVV10", "starting_structure": "a calculated one from the Open Quantum Materials Database"}, "ground_state": {"method": "r²SCAN+rVV10", "program": "dft", "energy_above_hull_meV_per_atom": 34, "band_gap_eV": 0.0, "band_gap_with_spin_orbit_eV": 0.0, "magnetic_order": "none"}, "notes_on_the_results": {"notes": ["The structure was relaxed as a metal's, since r²SCAN+rVV10 leaves it no gap.", "The remaining notes are on the crystal's structure and ground state.", "r²SCAN puts ytterbium's filled 4f states too high, which often closes a gap. In that functional the crystal's electrons nearly fill whole bands, so the real one may well be a semiconductor.", "Spin–orbit coupling takes the ground state's density of states at the Fermi level from 0.48 to 5.01 per eV per atom. So large a change may come from a sharp peak, and is then unreliable."]}, "run_times": {"this_property": ["HSE06 single point with band energies (4 atoms, 108 k-points, bands at 3 k-points): 45 s on 16 vCPUs (Intel Xeon).", "r²SCAN+SOC single point with band energies (4 atoms, 242 k-points, with a search for the band edges over many further k-points): 5 s on 16 vCPUs (AMD EPYC).", "HSE06+SOC single point with band energies, 2 runs (4 atoms, 108 k-points): 84 s (bands at 1 k-point) and 2.5 min (bands at 5 k-points) on 16 vCPUs (AMD EPYC).", "r²SCAN single point, 2 runs (4 atoms): 6 s (108 k-points) and 24 s (1,728 k-points) on 4 vCPUs (Intel Xeon).", "r²SCAN single point with band energies (4 atoms, 392 k-points, bands at 180 k-points): 17 s on 4 vCPUs (Intel Xeon).", "Together these used 79 vCPU-minutes."]}}